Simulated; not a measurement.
{"formula": "OsTe2", "space_group": "Pa-3", "property": "relaxed structure and ground state", "method": {"name": "PBEsol", "program": "VASP 6.6.1", "in_general": "The crystal is relaxed with density functional theory in VASP, a plane-wave PAW code, using PBEsol, a GGA functional, with spin. DFT starts from a learned potential's guess (PET-MAD or PET-OMat) where that lies near the starting structure, and from the starting structure too where the guess goes far. A few collinear magnetic orders are tried wherever a moment survives, and the relaxation keeps the starting symmetry unless such an order lowers it. All this is at 0 K, for perfectly ordered crystals, without zero-point energy, spin–orbit coupling, a Hubbard U or long-range dispersion forces. VASP gives the energies, forces and stresses, and our own optimiser moves the atoms and the cell, with the stress corrected for the finite cutoff."}, "values": {"volume_Å3_per_atom": 21.77, "density_g_per_cm3": 11.33, "formation_energy_eV_per_atom": -0.102, "band_gap_eV": 0.0, "magnetic_order": "none"}, "structure": {"cell": {"a": 6.393}, "sites": [["Os", "4a", 0, 0, 0], ["Te", "8c", 0.3717, 0.3717, 0.3717]], "relaxed_in": "PBEsol", "starting_structure": "a measured one from the Crystallography Open Database", "before_relaxation": {"space_group": "Pa-3", "cell": {"a": 6.397}, "sites": [["Os", "4a", 0, 0, 0], ["Te", "8c", 0.3729, 0.3729, 0.3729]]}}, "measured": ["Measured at an unlisted temperature: a = 6.397 Å (Stingl et al., Zeitschrift für Kristallographie 202, 163, 1992; COD 8104490). The relaxed volume is 0.2% smaller. In the measured cell, the relaxed fractional coordinates put every atom within 0.02 Å of its measured place."], "notes_on_the_results": {"notes": ["Relaxed OsTe₂: space group Pa-3, 12 atoms in the primitive cell, 21.77 Å³ per atom, 11.33 g/cm³", "Neighbours: Os has 6 Te at 2.64 Å [OsTe₆ octahedron, angles 84 to 96°]. Te has 3 Os at 2.64 Å and 1 Te at 2.84 Å.", "Formation energy: −0.102 eV per atom, from hcp Os (space group P6_3/mmc) and trigonal Te (space group P3_121).", "Magnetism: no moments. No lower state came from starting with parallel spins.", "Band gap (PBEsol): none, as the valence and conduction bands overlap, by at least 0.20 eV. The density of states at the Fermi level, averaged over about 0.1 eV, is 0.06 per eV per atom."]}, "run_times": {"this_calculation": ["VASP, PBEsol single point, 4 runs (12 atoms): from 31 s (5×5×5 k-mesh, light settings) to 72 s (250 k-points) on 16 vCPUs (AMD EPYC), summing to 3.2 min.", "The learned potential PET-OMat, finite-difference Hessian to precondition DFT's relaxation (12 atoms): 7 s on 4 vCPUs (Intel Xeon).", "VASP, PBEsol relaxation (12 atoms, 5×5×5 k-mesh, 4 steps): 94 s on 16 vCPUs (AMD EPYC).", "VASP, PBEsol single point with band energies (12 atoms, 250 k-points, bands at 135 k-points): 3.2 min on 16 vCPUs (AMD EPYC).", "Together these used 2.1 vCPU-hours."]}}